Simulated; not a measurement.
{"formula": "ZnCr5Se8", "space_group": "F-43m", "property": "electric field gradients and quadrupole couplings", "method": {"name": "r²SCAN", "program": "dft", "known_error": "In our tests on 74 crystals, none a known magnet or with a U, 83 quadrupole couplings lay typically 10% from the measured ones, but small ones can be far off, and in four salts with nearly degenerate d orbitals Fe's Mössbauer splittings were mostly 1.6 to 3 times too large."}, "notes": ["The gradients are for atoms at rest. Vzz is the tensor's principal value of largest size. A coupling is the size of eQVzz/h, for the isotope's tabulated quadrupole moment Q (Stone, IAEA, INDC(NDS)-0833, 2021). A site's number counts its element's sites in the structure's order.", "The gradients are those of the magnetic state, whose order, uneven filling of the orbitals or slight distortion can give a site a gradient or an asymmetry that the structure's symmetry forbids. Where it makes a site's atoms differ, the largest is given. An NQR line leaves out the hyperfine field of that order, which would split it.", "The remaining notes are on the crystal's structure and ground state.", "Without a U, r²SCAN can turn an insulating sulfide or selenide with moments into a metal, as r²SCAN did GaV₄S₈ in our tests, though most such metals had no gap in HSE06 either.", "r²SCAN can give a metal moments that are too large, or that the real one lacks, and can choose the wrong order.", "r²SCAN's large moments on Cr made several metals' volumes over 5% too large in our tests."], "caution": "Some of these results are doubtful; see the notes after them.", "values": {"sites": {"Zn": {"Vzz_1e21_V_per_m2": 0.0}, "Cr1": {"Vzz_1e21_V_per_m2": 0.0}, "Cr2": {"Vzz_1e21_V_per_m2": -0.83, "asymmetry": 0.0, "Vzz_axis": "along ⟨111⟩", "isotope": "53Cr", "quadrupole_coupling_size_MHz": 3.02, "highest_NQR_line_MHz": 1.51}, "Se1": {"Vzz_1e21_V_per_m2": 0.66, "asymmetry": 0.0}, "Se2": {"Vzz_1e21_V_per_m2": 7.74, "asymmetry": 0.0}}}, "structure": {"cell": {"a": 10.573}, "sites": [["Zn", "4a", 0, 0, 0], ["Cr", "4c", 0.25, 0.25, 0.25], ["Cr", "16e", 0.625, 0.625, 0.625], ["Se", "16e", 0.3847, 0.3847, 0.3847], ["Se", "16e", 0.8656, 0.8656, 0.8656]], "relaxed_in": "r²SCAN", "starting_structure": "a calculated one from the Alexandria database"}, "ground_state": {"method": "r²SCAN", "program": "dft", "energy_above_hull_meV_per_atom": 27, "magnetic_order": "ferromagnetic"}, "notes_on_the_results": {"notes": ["By Löwdin's projections, Cr2's d orbitals hold 4.71 electrons, and dxy + dx²−y² − (dxz + dyz)/2 − dz² is −0.03, with z along the axis of Vzz. These counts move charge from anions to cations, so they compare only between sites with like neighbours, and to about 0.03 electron. A positive imbalance makes Vzz more positive, but uneven p orbitals, which aren't counted, often outweigh it.", "At Se1 and Se2, a coarser mesh of k-points may change the gradient by up to a quarter, or by 0.04 × 10²¹ V/m² where it is small.", "The remaining notes are on the crystal's structure and ground state.", "The gap depends on the magnetic order: on the k-points of the final runs in r²SCAN, an order with opposed spins at +19.4 meV per Cr has a gap of about 0.4 eV, where the given order has none.", "The Cr ions lie on a symmetry axis and, by a rough count from the net moment, may have their d level partly filled, and no run started from a Jahn–Teller distortion that alternates from ion to ion. So r²SCAN could have missed a gap that needs such a distortion, or an order of the orbitals or charges.", "The ground state's Fermi level lies about 0.4 eV below a gap of about 0.3 eV, with 1 hole between them for every 14 atoms."]}, "run_times": {"this_property": ["r²SCAN single point with electric field gradients, 2 runs (14 atoms, spin-polarised): 34 s (7×7×7 k-mesh) and 47 s (9×9×9 k-mesh) on 16 vCPUs (AMD EPYC).", "r²SCAN single point (14 atoms, 7×7×7 k-mesh, spin-polarised): 29 s on 16 vCPUs (AMD EPYC).", "Together these used 29 vCPU-minutes."]}}